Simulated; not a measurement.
{"formula": "C13H15N3O5", "space_group": "P-1", "property": "relaxed structure and formation energy", "method": {"name": "r²SCAN+rVV10", "program": "dft", "known_error": "On molecular and organic crystals with hydrogen in our tests, none with a Hubbard U, it put 14 formation energies 0.1 eV per atom below their measured enthalpies, and made volumes 5% too small, on average. Its competing phases and elements may have used any of our builds. Put on one zero, their energies agreed within 0.13 meV per atom in nine of ten, but about one magnetic run in fifty ended in another state."}, "notes": ["The hull is built from a list of measured and predicted phases of these elements, in the same method. Most of those were relaxed by a learned potential and then loosely by DFT, which in a few left the potential's cell as it was.", "The formation energy leaves out zero-point energy, which matters with so much hydrogen, and in our tests those of compounds rich in N–H bonds lay 0.06 to 0.19 eV per atom below their measured enthalpies.", "The cohesive energy is relative to free atoms, and not to free molecules.", "An organic compound can lie far above the hull and still keep, since its bonds change only over high barriers.", "The groups are judged by their atoms' distances, and leave out bonds to metals.", "A label such as C1 counts that element's sites, in the structure's order.", "The formation energy is relative to graphite, H₂ molecules, O₂ molecules and N₂ molecules.", "Our list of phases has no other structure of this formula, so none was compared.", "In a crystal of molecules, the gap in r²SCAN+rVV10 was typically 35 to 45% narrower than by G₀W₀ in our tests."], "values": {"formation_energy_eV_per_atom": -0.382, "energy_above_hull_meV_per_atom": 153, "cohesive_energy_eV_per_atom": 4.93, "band_gap_eV": 2.5, "gap_is_direct": false, "least_direct_gap_eV": 2.57, "density_g_per_cm3": 1.52, "volume_Å3_per_atom": 8.92, "magnetic_order": "none", "covalent_groups_of_non_metals_per_formula_unit": {"C6H6N2O": 1, "C7H7NO3": 1, "H2O": 1}, "dimensions_of_bonding": 0, "is_polar": false, "nearest_neighbours_Å": {"H–O": 0.98, "H–N": 1.01, "C–H": 1.08, "C–O": 1.25, "C–N": 1.33, "C–C": 1.37}, "neighbours": {"C1": "1 O at 1.26 Å, 1 N at 1.33 Å (O–C–N 121°) and 1 C at 1.49 Å", "C2 and C10": "1 H at 1.08 Å, 1 N at 1.33 to 1.34 Å and 1 C at 1.38 to 1.39 Å (N–C–C 123°)", "C3 and C8": "3 C at 1.39 to 1.49 Å", "C4, C5, C6, C11 and C12": "1 H at 1.08 to 1.09 Å and 2 C at 1.37 to 1.42 Å (C–C–C 119 to 122°)", "C7": "1 N at 1.35 Å and 2 C at 1.41 and 1.42 Å", "C9": "2 O at 1.25 and 1.31 Å (121° apart) and 1 C at 1.45 Å", "C13": "1 O at 1.35 Å and 2 C at 1.38 and 1.42 Å", "H1, H5 and H10": "1 N at 1.02 Å, facing 1 O at 1.87 to 1.95 Å (N–H···O 161 to 175°)", "H2, H3, H4, H9, H11, H12 and H13": "1 C at 1.08 to 1.09 Å", "H6": "1 N at 1.01 Å, facing 1 O at 2.08 Å (N–H···O 151°)", "H7 and H15": "1 O at 0.98 Å, facing 1 O at 1.78 to 1.80 Å (O–H···O 163 to 174°)", "H8": "1 O at 1.04 Å, facing 1 N at 1.58 Å (O–H···N 179°)", "H14": "1 O at 1.02 Å, facing 1 O at 1.51 Å (O–H···O 154°)", "O1 and O4": "1 C at 1.25 to 1.26 Å", "O2 and O5": "1 H at 1.02 to 1.04 Å and 1 C at 1.31 to 1.35 Å", "O3": "2 H at 0.98 Å (104° apart)", "N1 and N3": "2 H at 1.01 to 1.02 Å (118° apart) and 1 C at 1.33 to 1.35 Å", "N2": "2 C at 1.33 and 1.34 Å (118° apart)"}, "lowest_mixture_of_other_formulas": [{"formula": "(NH4)2CO3·H2O", "space_group": "Pnma", "share_of_atoms": 0.472, "formation_energy_eV_per_atom": -0.855, "structure_is_from": "OQMD"}, {"formula": "C", "share_of_atoms": 0.333}, {"formula": "NH3·H2O", "space_group": "Pbca", "share_of_atoms": 0.194, "formation_energy_eV_per_atom": -0.675}], "energy_above_that_mixture_meV_per_atom": 153}, "structure": {"cell": {"a": 6.602, "b": 7.004, "c": 14.701, "alpha": 96.13, "beta": 97.74, "gamma": 105.36}, "sites": [["C", "2i", 0.1243, 0.1029, 0.1391], ["C", "2i", 0.1874, 0.0401, 0.3013], ["C", "2i", 0.1922, 0.1793, 0.2399], ["C", "2i", 0.2033, 0.4908, 0.7279], ["C", "2i", 0.2055, 0.5988, 0.6553], ["C", "2i", 0.2531, 0.3816, 0.2768], ["C", "2i", 0.265, 0.5898, 0.8207], ["C", "2i", 0.2678, 0.8088, 0.6701], ["C", "2i", 0.2744, 0.9278, 0.5953], ["C", "2i", 0.2871, 0.2867, 0.428], ["C", "2i", 0.3005, 0.4357, 0.3724], ["C", "2i", 0.3256, 0.8001, 0.8371], ["C", "2i", 0.3265, 0.9071, 0.7633], ["H", "2i", 0.0872, 0.176, 0.0106], ["H", "2i", 0.1451, 0.8817, 0.2745], ["H", "2i", 0.1559, 0.329, 0.7146], ["H", "2i", 0.1558, 0.5214, 0.5846], ["H", "2i", 0.2048, 0.3833, 0.0967], ["H", "2i", 0.1998, 0.3334, 0.8785], ["H", "2i", 0.1919, 0.7418, 0.0958], ["H", "2i", 0.2245, 0.9361, 0.4638], ["H", "2i", 0.2599, 0.4961, 0.2322], ["H", "2i", 0.2868, 0.5521, 0.9581], ["H", "2i", 0.3196, 0.3191, 0.503], ["H", "2i", 0.3448, 0.5912, 0.4037], ["H", "2i", 0.3707, 0.8797, 0.9076], ["H", "2i", 0.3771, 0.1518, 0.7164], ["H", "2i", 0.4203, 0.7322, 0.1256], ["O", "2i", 0.0446, 0.9184, 0.1128], ["O", "2i", 0.2151, 0.8322, 0.5101], ["O", "2i", 0.2856, 0.6573, 0.0862], ["O", "2i", 0.3347, 0.1155, 0.6113], ["O", "2i", 0.3829, 0.1089, 0.7807], ["N", "2i", 0.1478, 0.2318, 0.0788], ["N", "2i", 0.2335, 0.0918, 0.393], ["N", "2i", 0.2685, 0.4828, 0.892]], "relaxed_in": "r²SCAN+rVV10", "before_relaxation": {"source": "a measured one from the Crystallography Open Database", "space_group": "P-1", "cell": {"a": 6.75, "b": 7.06, "c": 14.809, "alpha": 95.98, "beta": 97.9, "gamma": 104.72}, "sites": [["C", "2i", 0.1231, 0.1013, 0.1386], ["C", "2i", 0.1846, 0.0408, 0.3], ["C", "2i", 0.189, 0.1777, 0.2388], ["C", "2i", 0.2029, 0.4905, 0.7231], ["C", "2i", 0.206, 0.6003, 0.6522], ["C", "2i", 0.25, 0.3768, 0.2754], ["C", "2i", 0.2628, 0.5838, 0.8152], ["C", "2i", 0.2693, 0.8073, 0.6678], ["C", "2i", 0.2762, 0.9278, 0.5941], ["C", "2i", 0.2866, 0.2841, 0.4254], ["C", "2i", 0.2986, 0.4295, 0.3699], ["C", "2i", 0.325, 0.7909, 0.8324], ["C", "2i", 0.3284, 0.8995, 0.7608], ["H", "2i", 0.095, 0.177, 0.0196], ["H", "2i", 0.1461, 0.9043, 0.2754], ["H", "2i", 0.1599, 0.3501, 0.7102], ["H", "2i", 0.1641, 0.5341, 0.5906], ["H", "2i", 0.201, 0.366, 0.0975], ["H", "2i", 0.209, 0.356, 0.873], ["H", "2i", 0.214, 0.729, 0.0912], ["H", "2i", 0.227, 0.934, 0.4653], ["H", "2i", 0.2582, 0.4755, 0.236], ["H", "2i", 0.285, 0.543, 0.9432], ["H", "2i", 0.3184, 0.3219, 0.4903], ["H", "2i", 0.34, 0.5651, 0.3963], ["H", "2i", 0.3651, 0.8567, 0.894], ["H", "2i", 0.383, 0.139, 0.7263], ["H", "2i", 0.405, 0.716, 0.114], ["O", "2i", 0.0479, 0.9199, 0.113], ["O", "2i", 0.216, 0.8337, 0.5094], ["O", "2i", 0.2877, 0.6525, 0.0836], ["O", "2i", 0.3365, 0.1117, 0.61], ["O", "2i", 0.3886, 0.1004, 0.7808], ["N", "2i", 0.1446, 0.2285, 0.079], ["N", "2i", 0.2315, 0.0906, 0.3914], ["N", "2i", 0.2641, 0.4754, 0.8859]]}}, "measured": ["Measured at 100 K: a = 6.750 Å, b = 7.060 Å, c = 14.809 Å, α = 95.98°, β = 97.90° and γ = 104.72° (Cherukuvada et al., Crystal Growth & Design, 2013; COD 4507570). The relaxed volume is 4.0% smaller. In the measured cell, the relaxed fractional coordinates put every atom but H within 0.10 Å of its measured place, and every H within 0.24 Å. A measured place of H is often rough, above all where it was found with X-rays, which hardly see H and put it too near the atom that it is bonded to."], "notes_on_the_results": {"notes": ["DFT reaches this structure both by itself and after a learned potential has taken the relaxation's first steps. No distortion of lower symmetry was looked for, except any that an order of spins or orbitals brings, so the crystal may be unstable against one.", "The strongest bonds, judged by their lengths, form separate C₇H₇O₃N, C₆H₆ON₂ and H₂O groups, and the shortest contact between those is H–N at 1.58 Å. Between atoms other than H it is O–N at 2.63 Å.", "No moments survive from a start with parallel spins.", "The band gap is indirect, from Γ to the zone-boundary point k = (0.5, 0, 0). The least direct gap lies at the zone-boundary point k = (0.5, 0, 0). Here k is in the reciprocal axes of the conventional cell."]}, "run_times": {"relaxation_and_ground_state": ["The learned potential PET-MAD, first guess at the structure, which DFT may not use (72 atoms): 47 s on 4 vCPUs (AMD EPYC).", "r²SCAN+rVV10 single point, 2 runs (72 atoms, 16 k-points, spin-polarised): 8 to 24 s each on 16 vCPUs.", "r²SCAN+rVV10 relaxation, 4 runs (72 atoms): from 6 s (18 k-points, 2 steps) to 70 s (16 k-points, 16 steps) on 16 vCPUs, summing to 2.5 min.", "r²SCAN+rVV10 single point with band energies, 3 runs (72 atoms, 18 k-points): from 18 s (bands at 15 k-points) to 52 s (bands at 82 k-points) on 16 vCPUs (Intel Xeon), summing to 1.8 min.", "Together these used 80 vCPU-minutes."]}}